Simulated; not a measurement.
{"formula": "K2Sc2P2O", "space_group": "I4/mmm", "property": "effective masses", "method": {"name": "r²SCAN without spin–orbit coupling or phonons, as the bare bands' conductivity masses, averaged over each edge's carriers at 300 K", "program": "The DFT code and BoltzTraP2 26.3.1"}, "notes": ["A carrier's mass is the harmonic mean over directions.", "The distance to the next band is the least at one k-point, among the states within 0.1 eV of the edge.", "Values are capped at 50 mₑ. A heavier mass is only rough, and the interpolation's noise can make it far too light.", "Coordinates of k are in the reciprocal axes of the conventional cell."], "caution": "Some of these results are doubtful; see the notes after them.", "values": {"electron_mass_mₑ": 0.36, "electron_masses_by_direction_mₑ": {"in the ab plane": 0.24, "along c": "over 50"}, "electron_density_of_states_mass_mₑ": 1.1, "effective_density_of_conduction_states_at_300_K_per_cm3": 2.8e+19, "conduction_bottom_at": "Γ", "distance_to_the_next_conduction_band_eV": 1.32, "hole_mass_mₑ": 1.0, "hole_masses_by_direction_mₑ": {"in the ab plane": 1.4, "along c": 0.66}, "hole_density_of_states_mass_mₑ": 2.9, "effective_density_of_valence_states_at_300_K_per_cm3": 1.3e+20, "valence_top_at": "near k = (0.16, 0.14, 0)", "distance_to_the_next_valence_band_eV": 0.34}, "structure": {"cell": {"a": 4.309, "c": 16.529}, "sites": [["K", "4e", 0, 0, 0.1803], ["Sc", "4c", 0, 0.5, 0], ["P", "4e", 0, 0, 0.3957], ["O", "2a", 0, 0, 0]], "relaxed_in": "r²SCAN", "starting_structure": "a calculated one from the Alexandria database"}, "ground_state": {"method": "r²SCAN", "program": "dft", "energy_above_hull_meV_per_atom": 6, "magnetic_order": "none"}, "notes_on_the_results": {"notes": ["Electrons, whose edge lies at Γ: 0.24 mₑ in the ab plane and 4500 along c, with a harmonic mean of 0.36. Their density-of-states mass, with all bands and valleys, is 1.09 mₑ. At the edge's own wavevector, the next band lies 1.40 eV higher. Among the states within 0.1 eV of the edge, that vertical distance falls to about 1.32 eV.", "The gap of these bands, 0.11 eV, is well under HSE06's with spin–orbit coupling, 0.62, so a light band's mass is probably too light.", "The remaining notes are on the crystal's structure and ground state.", "In r²SCAN, a gap as narrow as this crystal's is often half the real one, or less."], "on_the_method": {"known_error": "These bands' gap is far from HSE06's, which our tests don't cover, and a light band's mass can then be off by a factor of two or more."}}, "run_times": {"this_property": ["r²SCAN single point with band energies, 3 runs (7 atoms, 147 k-points): from 4 s (bands at 48 k-points) to 8 s (bands at 160 k-points) on 4 vCPUs, summing to 19 s.", "r²SCAN single point with band energies, 4 runs (7 atoms, 147 k-points): from 5 s (bands at 253 k-points) to 6 s (bands at 232 k-points) on 16 vCPUs, summing to 21 s.", "BoltzTraP2, band interpolation and Boltzmann transport (7 atoms, 4 bands, 657 irreducible k-points): 19 s on 4 vCPUs (AMD EPYC).", "Together these used 8.1 vCPU-minutes."]}}